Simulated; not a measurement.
{"material": "KNbO₃/Sr₀.₅Ca₀.₅ZrO₃ on Sr₀.₅Ca₀.₅ZrO₃(001)", "family": "junctions of perovskite oxides", "design": {"substrate": "Sr0.5Ca0.5ZrO3", "face": "001", "first": "KNbO3", "second": "Sr0.5Ca0.5ZrO3"}, "junction": "KNbO₃/Sr₀.₅Ca₀.₅ZrO₃ on Sr₀.₅Ca₀.₅ZrO₃(001)", "structure": "perovskite", "substrate": "Sr₀.₅Ca₀.₅ZrO₃", "face": "(001)", "method": {"program": "dft", "version": "0.2.0 for most permittivities and relaxations of superlattices", "settings": "PAW at 520 eV. Each layer is relaxed in r²SCAN as a strained bulk crystal. Its band edges are those of a dielectric-dependent hybrid, which is PBE0 with its share of exact exchange set once to the inverse of the layer's electronic permittivity in r²SCAN. r²SCAN adds the shifts from a finer k-mesh and from spin–orbit coupling. The potentials at the atoms of an r²SCAN superlattice line up the two layers, whose middles are held while the interfaces relax, and the barriers are the mean of its two interfaces'."}, "check_against_measurements": {"summary": "The barrier for holes was compared with five measured junctions (Schafranek et al., 2011; Treske et al., 2015; Baniecki et al., 2017; Kim et al., 2019; Hoffmann et al., 2026), which are too few for a verdict. Two of the five are photoemission values that their authors think 0.3 and 0.4 eV too small, and two more junctions were left out since laboratories disagree. Its mean error was 0.58 eV in a value, more than the measured values' mean size of 0.34 eV, and 0.43 eV in a change between two junctions, which beats predicting no change (0.73 eV) only through one of the five. Two barriers calculated as 1.1 eV were measured as 0.16 and 0.30 eV, and one calculated as −0.54 eV as 0.15 eV. HSE06, which hadn't been chosen beforehand, did better on the same five, with 0.37 eV in a value and 0.16 eV in a change. The barrier for electrons did worse than predicting no change, with a mean error of 1.2 eV on six junctions, whose values were derived from valence offsets and gaps, or from tunnelling fits that their authors call underestimates (Kim et al., 2017 and 2019; Cho et al., 2021). Alloys and the gaps are unchecked.", "properties": {"barrier for holes": {"bar": "missed, with too few cases, an error in a change of 0.43 eV, against a bar of 0.35 and 0.73 for predicting no change, and an error in a value of 0.58 eV, against a bar of 0.17", "least_change_taken_as_resolved": "0.75 eV"}}, "failed": {"barrier for electrons": "an error in a change of 0.83 eV, against a bar of 0.13 and 0.27 for predicting no change"}}, "warnings": "An alloy is one small ordered cell, the interfaces are undoped, and the atoms don't vibrate. Whether a layer could be grown, or would relax its strain, separate or take another structure, is untested. Each bulk layer keeps a centre of inversion, so a ferroelectric is calculated unpolarised. The superlattice's free planes can polarise. In five junctions with a titanate, barring their moves in the plane changed the r²SCAN line-up by up to 0.05 eV. Relaxed in the DFT code's r²SCAN, eleven alloys' lattice constants lay from 0.1% below to 0.8% above the interpolated ones, so an alloy's strains can be out by that much. Two B cations in equal amounts are in rock-salt order, whose gap may be far from a random alloy's. The layers share an AO plane at one interface and a BO₂ plane at the other, and the barriers are the mean of the two. Those planes leave no charge even where the cations' valences differ, so any electron gas is left out.", "definitions": "The barrier for electrons is the second layer's conduction edge less the first's, and that for holes is the first's valence edge less the second's. Of the four methods, the last is the result, and the only one that the check against measurements speaks of. The substrate only sets the lattice in the plane. Strain is positive under tension, against a lattice that in an alloy is interpolated linearly between calculated ones.", "barriers_from_the_first_layer_into_the_second_eV": {"r²SCAN": {"electrons": 2.227, "holes": 0.29}, "HSE06": {"electrons": 2.354, "holes": 0.338}, "dielectric-dependent hybrid": {"electrons": 2.508, "holes": 0.704}, "that hybrid with spin–orbit coupling": {"electrons": 2.54, "holes": 0.687}}, "calculated_alignment": "straddling (type I)", "layers": [{"material": "KNbO₃", "is_an_ordered_model_of_an_alloy": false, "strains_along_the_cell_vectors_in_the_plane_percent": [1.59, 1.59], "principal_strains_in_the_plane_percent": [1.59, 1.59], "strain_along_the_growth_percent": -0.58, "mean_bonds_A": {"Nb–O": 2.016}, "mean_B_O_B_angles_degrees": {"in the plane": 180.0, "across the plane": 180.0}, "electronic_permittivity_r2scan": 5.82, "share_of_exact_exchange": 0.172, "orbitals_of_the_edges_r2scan": {"valence": {"O 2p": 1.0}, "conduction": {"Nb 4d": 1.0}}, "gap_eV": {"r²SCAN": 1.847, "HSE06": 2.717, "dielectric-dependent hybrid": 2.811, "that hybrid with spin–orbit coupling": 2.775}, "structure_before_relaxing_A": {"symbols": ["O", "O", "O", "O", "O", "O", "O", "O", "O", "O", "O", "O", "Nb", "Nb", "Nb", "Nb", "K", "K", "K", "K"], "cell": [[5.742, 0.0, 0.0], [0.0, 5.742, 0.0], [0.0, 0.0, 7.916603]], "positions": [[1.29195, 1.57905, -0.197943], [4.16295, 1.29195, 0.197943], [1.57905, 4.45005, -0.197943], [4.45005, 4.16295, 0.197943], [0.287059, 0.0, 1.979151], [2.583941, 2.871, 1.979151], [1.29195, 1.57905, 4.156245], [4.16295, 1.29195, 3.760358], [1.57905, 4.45005, 4.156245], [4.45005, 4.16295, 3.760358], [-0.287059, 0.0, 5.937452], [3.158059, 2.871, 5.937452], [0.0, 0.0, 0.0], [2.871, 2.871, 0.0], [0.0, 0.0, 3.958301], [2.871, 2.871, 3.958301], [2.871, 0.0, 1.979151], [0.0, 2.871, 1.979151], [2.871, 0.0, 5.937452], [0.0, 2.871, 5.937452]]}, "structure_after_relaxing_A": {"symbols": ["O", "O", "O", "O", "O", "O", "O", "O", "O", "O", "O", "O", "Nb", "Nb", "Nb", "Nb", "K", "K", "K", "K"], "cell": [[5.742, 0.0, 0.0], [0.0, 5.742, 0.0], [0.0, 0.0, 7.94577]], "positions": [[1.435483, 1.435495, 7.945494], [4.306483, 1.435505, 0.000276], [1.435517, 4.306495, 7.945494], [4.306517, 4.306505, 0.000276], [0.000406, -4e-06, 1.986442], [2.870594, 2.870996, 1.986442], [1.435483, 1.435495, 3.973161], [4.306483, 1.435505, 3.972609], [1.435517, 4.306495, 3.973161], [4.306517, 4.306505, 3.972609], [5.741594, 4e-06, 5.959327], [2.871406, 2.871004, 5.959327], [0.0, 0.0, -0.0], [2.871, 2.871, -0.0], [0.0, 0.0, 3.972885], [2.871, 2.871, 3.972885], [2.870985, -0.0, 1.986442], [1.5e-05, 2.871, 1.986442], [2.871015, 0.0, 5.959327], [-1.5e-05, 2.871, 5.959327]]}}, {"material": "Sr₀.₅Ca₀.₅ZrO₃", "is_an_ordered_model_of_an_alloy": true, "strains_along_the_cell_vectors_in_the_plane_percent": [0.0, 0.0], "principal_strains_in_the_plane_percent": [0.0, 0.0], "strain_along_the_growth_percent": 0.19, "mean_bonds_A": {"Zr–O": 2.101}, "mean_B_O_B_angles_degrees": {"in the plane": 150.5, "across the plane": 150.3}, "electronic_permittivity_r2scan": 4.26, "share_of_exact_exchange": 0.235, "orbitals_of_the_edges_r2scan": {"valence": {"O 2p": 0.975, "Ca 4s": 0.006}, "conduction": {"O 2p": 0.031, "Zr 4d": 0.968}}, "gap_eV": {"r²SCAN": 4.365, "HSE06": 5.409, "dielectric-dependent hybrid": 6.024, "that hybrid with spin–orbit coupling": 6.002}, "structure_before_relaxing_A": {"symbols": ["O", "O", "O", "O", "O", "O", "O", "O", "O", "O", "O", "O", "Zr", "Zr", "Zr", "Zr", "Sr", "Ca", "Sr", "Ca"], "cell": [[5.742, 0.0, 0.0], [0.0, 5.742, 0.0], [0.0, 0.0, 8.12]], "positions": [[1.29195, 1.57905, -0.20301], [4.16295, 1.29195, 0.20301], [1.57905, 4.45005, -0.20301], [4.45005, 4.16295, 0.20301], [0.287085, 0.0, 2.03], [2.583915, 2.871, 2.03], [1.29195, 1.57905, 4.26301], [4.16295, 1.29195, 3.85699], [1.57905, 4.45005, 4.26301], [4.45005, 4.16295, 3.85699], [-0.287085, 0.0, 6.09], [3.158085, 2.871, 6.09], [0.0, 0.0, 0.0], [2.871, 2.871, 0.0], [0.0, 0.0, 4.06], [2.871, 2.871, 4.06], [2.871, 0.0, 2.03], [0.0, 2.871, 2.03], [2.871, 0.0, 6.09], [0.0, 2.871, 6.09]]}, "structure_after_relaxing_A": {"symbols": ["O", "O", "O", "O", "O", "O", "O", "O", "O", "O", "O", "O", "Zr", "Zr", "Zr", "Zr", "Sr", "Ca", "Sr", "Ca"], "cell": [[5.742, 0.0, 0.0], [0.0, 5.742, 0.0], [0.0, 0.0, 8.13526]], "positions": [[1.158701, 1.713697, 7.690442], [4.039249, 1.169483, 0.29071], [1.702751, 4.572517, 7.84455], [4.583299, 4.028303, 0.444819], [0.442352, 0.276842, 2.033815], [2.318331, 2.921361, 2.033815], [1.158701, 1.713697, 4.512449], [4.039249, 1.169483, 3.77692], [1.702751, 4.572517, 4.35834], [4.583299, 4.028303, 3.622812], [5.299648, -0.276842, 6.101445], [3.423669, 2.820639, 6.101445], [-0.0, 0.0, 0.0], [2.871, 2.871, 0.0], [-0.0, 0.0, 4.06763], [2.871, 2.871, 4.06763], [2.905873, -0.206083, 2.033815], [-0.030872, 2.656622, 2.033815], [2.836127, 0.206083, 6.101445], [0.030872, 3.085378, 6.101445]]}}], "superlattice": {"thicknesses_A": {"KNbO₃": 21.9, "Sr₀.₅Ca₀.₅ZrO₃": 26.4}, "atoms_held": [1, 3, 6, 8, 11, 14, 17, 20, 23, 26, 29, 31, 34, 36, 39, 42, 45, 48, 51, 53, 56, 59, 63, 66, 70, 73, 76, 79, 82, 85, 89, 92, 95, 98, 102, 105, 108, 111, 115, 118], "structure_before_relaxing_A": {"symbols": ["O", "O", "O", "O", "O", "O", "O", "O", "O", "O", "O", "O", "O", "O", "O", "O", "O", "O", "O", "O", "O", "O", "O", "O", "O", "O", "O", "O", "O", "O", "O", "O", "O", "Nb", "Nb", "Nb", "Nb", "Nb", "Nb", "Nb", "Nb", "Nb", "Nb", "Nb", "K", "K", "K", "K", "K", "K", "K", "K", "K", "K", "K", "O", "O", "O", "O", "O", "O", "O", "O", "O", "O", "O", "O", "O", "O", "O", "O", "O", "O", "O", "O", "O", "O", "O", "O", "O", "O", "O", "O", "O", "O", "O", "O", "O", "O", "O", "O", "O", "O", "O", "Zr", "Zr", "Zr", "Zr", "Zr", "Zr", "Zr", "Zr", "Zr", "Zr", "Zr", "Zr", "Zr", "Sr", "Sr", "Sr", "Ca", "Ca", "Ca", "Sr", "Sr", "Sr", "Sr", "Ca", "Ca", "Ca"], "cell": [[5.742, 0.0, 0.0], [0.0, 5.742, 0.0], [0.0, 0.0, 48.290463]], "positions": [[1.435483, 1.435495, 48.290187], [1.435483, 1.435495, 7.945494], [1.435483, 1.435495, 15.891264], [4.306483, 1.435505, 7.946046], [4.306483, 1.435505, 15.891816], [1.435517, 4.306495, 48.290187], [1.435517, 4.306495, 7.945494], [1.435517, 4.306495, 15.891264], [4.306517, 4.306505, 7.946046], [4.306517, 4.306505, 15.891816], [0.000406, 5.741996, 1.986442], [0.000406, 5.741996, 9.932212], [0.000406, 5.741996, 17.877982], [2.870594, 2.870996, 1.986442], [2.870594, 2.870996, 9.932212], [2.870594, 2.870996, 17.877982], [1.435483, 1.435495, 3.973161], [1.435483, 1.435495, 11.918931], [1.435483, 1.435495, 19.864701], [4.306483, 1.435505, 3.972609], [4.306483, 1.435505, 11.918379], [4.306483, 1.435505, 19.864149], [1.435517, 4.306495, 3.973161], [1.435517, 4.306495, 11.918931], [1.435517, 4.306495, 19.864701], [4.306517, 4.306505, 3.972609], [4.306517, 4.306505, 11.918379], [4.306517, 4.306505, 19.864149], [5.741594, 4e-06, 5.959327], [5.741594, 4e-06, 13.905097], [2.871406, 2.871004, 5.959327], [2.871406, 2.871004, 13.905097], [2.871406, 2.871004, 21.850867], [0.0, 0.0, 0.0], [0.0, 0.0, 7.94577], [0.0, 0.0, 15.89154], [2.871, 2.871, 7.94577], [2.871, 2.871, 15.89154], [0.0, 0.0, 3.972885], [0.0, 0.0, 11.918655], [0.0, 0.0, 19.864425], [2.871, 2.871, 3.972885], [2.871, 2.871, 11.918655], [2.871, 2.871, 19.864425], [2.870985, 0.0, 1.986442], [2.870985, 0.0, 9.932212], [2.870985, 0.0, 17.877982], [1.5e-05, 2.871, 1.986442], [1.5e-05, 2.871, 9.932212], [1.5e-05, 2.871, 17.877982], [2.871015, 0.0, 5.959327], [2.871015, 0.0, 13.905097], [5.741985, 2.871, 5.959327], [5.741985, 2.871, 13.905097], [5.741985, 2.871, 21.850867], [1.158701, 1.713697, 23.439864], [1.158701, 1.713697, 31.575124], [1.158701, 1.713697, 39.710384], [4.039249, 1.169483, 24.175392], [4.039249, 1.169483, 32.310652], [4.039249, 1.169483, 40.445912], [4.039249, 1.169483, 0.29071], [1.702751, 4.572517, 23.593972], [1.702751, 4.572517, 31.729232], [1.702751, 4.572517, 39.864492], [4.583299, 4.028303, 24.329501], [4.583299, 4.028303, 32.464761], [4.583299, 4.028303, 40.600021], [4.583299, 4.028303, 0.444819], [0.442352, 0.276842, 25.918497], [0.442352, 0.276842, 34.053757], [0.442352, 0.276842, 42.189017], [2.318331, 2.921361, 25.918497], [2.318331, 2.921361, 34.053757], [2.318331, 2.921361, 42.189017], [1.158701, 1.713697, 28.397131], [1.158701, 1.713697, 36.532391], [1.158701, 1.713697, 44.667651], [4.039249, 1.169483, 27.661602], [4.039249, 1.169483, 35.796862], [4.039249, 1.169483, 43.932122], [1.702751, 4.572517, 28.243022], [1.702751, 4.572517, 36.378282], [1.702751, 4.572517, 44.513542], [4.583299, 4.028303, 27.507494], [4.583299, 4.028303, 35.642754], [4.583299, 4.028303, 43.778014], [5.299648, 5.465158, 21.850867], [5.299648, 5.465158, 29.986127], [5.299648, 5.465158, 38.121387], [5.299648, 5.465158, 46.256647], [3.423669, 2.820639, 29.986127], [3.423669, 2.820639, 38.121387], [3.423669, 2.820639, 46.256647], [0.0, 0.0, 23.884682], [0.0, 0.0, 32.019942], [0.0, 0.0, 40.155202], [2.871, 2.871, 23.884682], [2.871, 2.871, 32.019942], [2.871, 2.871, 40.155202], [2.871, 2.871, -0.0], [0.0, 0.0, 27.952312], [0.0, 0.0, 36.087572], [0.0, 0.0, 44.222832], [2.871, 2.871, 27.952312], [2.871, 2.871, 36.087572], [2.871, 2.871, 44.222832], [2.905873, 5.535917, 25.918497], [2.905873, 5.535917, 34.053757], [2.905873, 5.535917, 42.189017], [5.711128, 2.656622, 25.918497], [5.711128, 2.656622, 34.053757], [5.711128, 2.656622, 42.189017], [2.836127, 0.206083, 21.850867], [2.836127, 0.206083, 29.986127], [2.836127, 0.206083, 38.121387], [2.836127, 0.206083, 46.256647], [0.030872, 3.085378, 29.986127], [0.030872, 3.085378, 38.121387], [0.030872, 3.085378, 46.256647]]}, "structure_after_relaxing_A": {"symbols": ["O", "O", "O", "O", "O", "O", "O", "O", "O", "O", "O", "O", "O", "O", "O", "O", "O", "O", "O", "O", "O", "O", "O", "O", "O", "O", "O", "O", "O", "O", "O", "O", "O", "Nb", "Nb", "Nb", "Nb", "Nb", "Nb", "Nb", "Nb", "Nb", "Nb", "Nb", "K", "K", "K", "K", "K", "K", "K", "K", "K", "K", "K", "O", "O", "O", "O", "O", "O", "O", "O", "O", "O", "O", "O", "O", "O", "O", "O", "O", "O", "O", "O", "O", "O", "O", "O", "O", "O", "O", "O", "O", "O", "O", "O", "O", "O", "O", "O", "O", "O", "O", "Zr", "Zr", "Zr", "Zr", "Zr", "Zr", "Zr", "Zr", "Zr", "Zr", "Zr", "Zr", "Zr", "Sr", "Sr", "Sr", "Ca", "Ca", "Ca", "Sr", "Sr", "Sr", "Sr", "Ca", "Ca", "Ca"], "cell": [[5.742, 0.0, 0.0], [0.0, 5.742, 0.0], [0.0, 0.0, 48.290463]], "positions": [[1.265788, 1.495511, 47.926179], [1.435483, 1.435495, 7.945494], [1.397937, 1.416905, 15.87516], [4.306483, 1.435505, 7.946046], [4.273275, 1.459701, 15.899841], [1.479085, 4.411581, 47.9766], [1.435517, 4.306495, 7.945494], [1.398495, 4.330709, 15.877135], [4.306517, 4.306505, 7.946046], [4.271033, 4.289013, 15.901319], [0.127175, 5.754271, 1.956683], [0.000406, 5.741996, 9.932212], [-0.009194, 5.74641, 17.87482], [2.824628, 2.841624, 2.040077], [2.870594, 2.870996, 9.932212], [2.774908, 2.869656, 17.853856], [1.464512, 1.438242, 4.022004], [1.435483, 1.435495, 11.918931], [1.431141, 1.395452, 19.95229], [4.349974, 1.400586, 3.953207], [4.306483, 1.435505, 11.918379], [4.269224, 1.453162, 19.790226], [1.461191, 4.280806, 4.008975], [1.435517, 4.306495, 11.918931], [1.429011, 4.354185, 19.929224], [4.34833, 4.328158, 3.941033], [4.306517, 4.306505, 11.918379], [4.250741, 4.327128, 19.785536], [5.747465, -0.006626, 5.957093], [5.741594, 4e-06, 13.905097], [2.916821, 2.868779, 5.976324], [2.871406, 2.871004, 13.905097], [2.990113, 2.851805, 21.772973], [-0.063701, 0.021656, -0.012786], [0.0, 0.0, 7.94577], [0.170645, 0.004035, 15.884508], [2.871, 2.871, 7.94577], [3.038175, 2.874887, 15.890745], [-0.157646, -0.007085, 3.981035], [0.0, 0.0, 11.918655], [0.141821, 0.011287, 19.85862], [2.686188, 2.85973, 3.973644], [2.871, 2.871, 11.918655], [3.039382, 2.896232, 19.846057], [2.826143, -0.012818, 2.01414], [2.870985, 0.0, 9.932212], [2.945819, 0.012473, 17.837188], [-0.059756, 2.855374, 2.012416], [1.5e-05, 2.871, 9.932212], [0.085541, 2.876346, 17.863009], [2.834868, -0.005149, 5.986162], [2.871015, 0.0, 13.905097], [5.695061, 2.867407, 5.98383], [5.741985, 2.871, 13.905097], [5.785338, 2.907843, 21.849137], [1.239719, 1.643021, 23.728165], [1.158701, 1.713697, 31.575124], [1.158849, 1.714303, 39.701287], [4.08798, 1.178324, 24.053719], [4.039249, 1.169483, 32.310652], [4.035141, 1.174623, 40.439419], [4.21775, 1.251078, 0.006121], [1.788329, 4.618795, 23.659228], [1.702751, 4.572517, 31.729232], [1.696999, 4.57596, 39.867506], [4.590633, 4.03741, 24.315623], [4.583299, 4.028303, 32.464761], [4.57669, 4.036962, 40.609135], [4.463564, 4.20872, 0.069101], [0.404173, 0.226134, 25.942955], [0.442352, 0.276842, 34.053757], [0.430007, 0.30033, 42.18749], [2.361582, 2.945483, 25.944197], [2.318331, 2.921361, 34.053757], [2.308428, 2.914595, 42.178771], [1.17331, 1.702873, 28.392493], [1.158701, 1.713697, 36.532391], [1.10523, 1.765034, 44.666196], [4.038818, 1.152901, 27.677846], [4.039249, 1.169483, 35.796862], [4.011515, 1.168874, 43.954544], [1.711233, 4.562497, 28.267382], [1.702751, 4.572517, 36.378282], [1.722014, 4.620899, 44.45318], [4.614141, 4.00091, 27.531025], [4.583299, 4.028303, 35.642754], [4.573426, 4.040765, 43.812619], [5.498361, 5.704077, 21.765155], [5.294855, 5.458987, 29.99708], [5.299648, 5.465158, 38.121387], [5.396466, 5.533445, 46.268125], [3.437063, 2.815155, 29.997524], [3.423669, 2.820639, 38.121387], [3.333902, 2.849837, 46.233873], [0.058834, -0.041092, 23.921532], [0.0, 0.0, 32.019942], [-0.003948, 0.009733, 40.150123], [2.855573, 2.852834, 23.935036], [2.871, 2.871, 32.019942], [2.868514, 2.875282, 40.148484], [2.854218, 2.913184, -0.036892], [0.003651, -0.010723, 27.973871], [0.0, 0.0, 36.087572], [0.002849, 0.014877, 44.209936], [2.896365, 2.875753, 27.973795], [2.871, 2.871, 36.087572], [2.833757, 2.867835, 44.206611], [2.923717, 5.562295, 25.893813], [2.905873, 5.535917, 34.053757], [2.901181, 5.541324, 42.187704], [5.755602, 2.637919, 25.897787], [5.711128, 2.656622, 34.053757], [5.699211, 2.676812, 42.205196], [2.939386, 0.105685, 21.839877], [2.838766, 0.209054, 29.99192], [2.836127, 0.206083, 38.121387], [2.844299, 0.139871, 46.274091], [0.042888, 3.082941, 29.9757], [0.030872, 3.085378, 38.121387], [-0.0425, 3.075296, 46.328736]]}}, "run_times": ["r²SCAN relaxation of a strained layer in the DFT code, 4 runs (20 atoms): 33 to 215 s each on 16 vCPUs (AMD EPYC, Intel Xeon).", "r²SCAN bands and permittivity of a strained layer in the DFT code, 2 runs (20 atoms): 55 to 98 s each on 16 vCPUs (AMD EPYC).", "r²SCAN, HSE06, dielectric-dependent hybrid and spin–orbit levels of a strained layer in the DFT code, 2 runs (20 atoms): 144 to 245 s each on 16 vCPUs (Intel Xeon).", "r²SCAN relaxation of the superlattice (120 atoms): 275 s on 16 vCPUs (Intel Xeon)."]}